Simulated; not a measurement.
{"formula": "SrHAsO4", "space_group": "P2/c", "property": "electric field gradients and quadrupole couplings", "method": {"name": "r²SCAN", "program": "dft", "known_error": "In our tests on 74 crystals, 83 quadrupole couplings of various elements lay typically 10% from the measured ones, and within 25% four times in five, though small ones can be far off."}, "notes": ["The gradients are for atoms at rest. Vzz is the tensor's principal value of largest size. A coupling is the size of eQVzz/h, for the isotope's tabulated quadrupole moment Q (Stone, IAEA, INDC(NDS)-0833, 2021). A site's number counts its element's sites in the structure's order.", "Our tests had no ²H. Where water or a CH₃, NH₃ or NH₄ group turns, a measured coupling is an average, and can be far smaller.", "The remaining notes are on the crystal's structure and ground state.", "The gap in r²SCAN is typically 20 to 30% too narrow, by our tests."], "caution": "Some of these results are doubtful; see the notes after them.", "structure": {"cell": {"a": 4.842, "b": 6.097, "c": 5.928, "beta": 91.49}, "sites": [["Sr", "2e", 0, 0.2419, 0.25], ["H", "2b", 0.5, 0.5, 0], ["As", "2f", 0.5, 0.7842, 0.25], ["O", "4g", 0.2618, 0.0837, 0.5952], ["O", "4g", 0.3144, 0.3948, 0.9172]], "relaxed_in": "r²SCAN", "starting_structure": "a calculated one, made by putting other elements into a structure from the Materials Project or the Crystallography Open Database and relaxing it with the learned potential PET-OMat"}, "values": {"sites": {"Sr": {"Vzz_1e21_V_per_m2": 4.02, "asymmetry": 0.52, "isotope": "87Sr", "quadrupole_coupling_size_MHz": 29.7, "highest_NQR_line_MHz": 4.83}, "H": {"Vzz_1e21_V_per_m2": -0.42, "asymmetry": 0.99, "isotope": "2H", "quadrupole_coupling_size_MHz": 0.029, "highest_NQR_line_MHz": 0.029}, "As": {"Vzz_1e21_V_per_m2": -10.3, "asymmetry": 0.63, "Vzz_axis": "at 29° to its shortest bond (to O)", "isotope": "75As", "quadrupole_coupling_size_MHz": 77.8, "highest_NQR_line_MHz": 41.4}, "O1": {"Vzz_1e21_V_per_m2": 14.0, "asymmetry": 0.27, "isotope": "17O", "quadrupole_coupling_size_MHz": 8.68, "highest_NQR_line_MHz": 2.57}, "O2": {"Vzz_1e21_V_per_m2": 10.6, "asymmetry": 0.57, "isotope": "17O", "quadrupole_coupling_size_MHz": 6.58, "highest_NQR_line_MHz": 1.87}}}, "ground_state": {"method": "r²SCAN", "program": "dft", "energy_above_hull_meV_per_atom": 19, "magnetic_order": "none"}, "notes_on_the_results": {"notes": ["By Löwdin's projections, As's p orbital along the axis of Vzz holds 0.66 electrons, and the two across it 0.66 each on average. These counts move charge from anions to cations, so they compare only between sites with like neighbours, and to about 0.03 electron. In our tests an imbalance of under 0.2 electron followed the gradient poorly.", "Where the asymmetry is near 1, Vzz's sign and axis say little."]}, "run_times": {"this_property": ["r²SCAN single point with electric field gradients (14 atoms, 210 k-points): 17 s on 4 vCPUs (Intel Xeon).", "r²SCAN single point (14 atoms, 210 k-points): 43 s on 4 vCPUs (Intel Xeon).", "Together these used 4.0 vCPU-minutes."]}}